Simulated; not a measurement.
{"formula": "BaYAuTe3", "space_group": "Pnma", "property": "Mössbauer parameters", "of": {"nucleus": "197Au"}, "method": {"name": "r²SCAN+rVV10", "program": "dft", "known_error": "Those of linear gold(I) were 11 to 38% too small, and those of square-planar gold(III) up to 1.9 mm/s off, most of all where the measured one is near zero."}, "notes": ["Spin–orbit coupling is left out, which can move the gradients at and beside Au and Te. In our tests it moved some heavy elements' by next to nothing, and Bi's in Bi₂Se₃ by over half.", "The remaining notes are on the crystal's structure and ground state.", "Without spin–orbit coupling, a narrow gap in r²SCAN+rVV10 of a compound of Sb, Te, Hg or Tl can be too wide as well as too narrow.", "With spin–orbit coupling a gap in r²SCAN+rVV10 is usually too narrow, so it needn't be nearer the real one than the gap without."], "caution": "The crystal's structure or ground state is in some doubt; see the notes after the results.", "values": {"sites": {"Au": {"isomer_shift_mm_per_s": null, "quadrupole_splitting_mm_per_s": -0.55, "Vzz_1e21_V_per_m2": -5.2, "asymmetry": 0.17, "Vzz_axis": "towards a neighbouring Te"}}}, "structure": {"cell": {"a": 11.465, "b": 4.448, "c": 14.9}, "sites": [["Ba", "4c", 0.234, 0.25, 0.0078], ["Y", "4c", 0.4791, 0.25, 0.2468], ["Au", "4c", 0.248, 0.25, 0.7155], ["Te", "4c", 0.061, 0.25, 0.604], ["Te", "4c", 0.2324, 0.25, 0.329], ["Te", "4c", 0.4577, 0.25, 0.6156]], "relaxed_in": "r²SCAN+rVV10", "starting_structure": "a calculated one from the Open Quantum Materials Database"}, "ground_state": {"method": "r²SCAN+rVV10", "program": "dft", "energy_above_hull_meV_per_atom": 0, "magnetic_order": "none"}, "notes_on_the_results": {"notes": ["The parameters are for atoms at rest. Velocities are for the γ ray of 77.3 keV. The splitting has the sign of eQVzz, for the ground level's tabulated quadrupole moment Q of +547 mb (Stone, IAEA, INDC(NDS)-0833, 2021).", "At Au the isomer shift comes out as −0.49 mm/s.", "By Löwdin's projections in the DFT code, Au's d orbitals hold 9.76 electrons, and dxy + dx²−y² − (dxz + dyz)/2 − dz² is +0.02, with z along the axis of Vzz. These counts move charge from anions to cations, so they compare only between sites with like neighbours, and to about 0.03 electron. A positive imbalance makes Vzz more positive, but uneven p orbitals, which aren't counted, often outweigh it.", "The isomer shift is against a source in Pt, from the density at the nucleus by a straight line that is fitted to the measured shifts of 12 sites. It misses those by nearly a fifth of their range, so the shift isn't given as a value.", "The remaining notes are on the crystal's structure and ground state.", "The ground state's band edges weren't searched for again with spin–orbit coupling, so its gap with that may be too wide."]}, "run_times": {"this_property": ["r²SCAN+rVV10 single point with electric field gradients (24 atoms, 60 k-points): 1.9 min on 4 vCPUs (Intel Xeon).", "r²SCAN+rVV10 single point (24 atoms, 60 k-points): 33 s on 16 vCPUs (AMD EPYC).", "Together these used 17 vCPU-minutes."]}}